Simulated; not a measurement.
{"formula": "LiDyS2", "space_group": "R-3m", "property": "dielectric response", "method": {"name": "r²SCAN perturbation theory, at 0 K", "program": "our DFT code", "known_error": "In our tests against measurements, in r²SCAN, electronic permittivities of main-group and closed-shell compounds were typically 4% too high (65 crystals), and static ones under 20 were 4% off (85, mostly measured at room temperature), but no tested crystal had 4f in the core without being an oxide."}, "notes": ["The indices and the reflectance, at normal incidence, hold well below the gap and above the vibrations, and the polarisability is by Clausius and Mossotti's relation. A single permittivity is a mean over directions, and the single index and the reflectance follow from the mean electronic permittivity. The principal indices are listed lowest first, and the birefringence is their spread.", "Tensors have x along a and y in the plane of a and b, and a Born tensor is that of the atom at its site's listed position, with a row for each direction of the field.", "The listed frequencies are harmonic, at Γ and transverse, with each degenerate set given once. Stability away from Γ wasn't calculated.", "The remaining notes are on the crystal's structure and ground state.", "Dy is calculated as trivalent, with its 4f electrons held in the core, so their moment and levels are left out. Its PAW file is pslibrary's, regenerated with an added f projector that was set by agreement with VASP.", "The gap in r²SCAN is usually too narrow, but the 4f levels that are left out, above all Pr's and Tb's, can really lie inside a wide gap, and make the real one narrower still."], "caution": "Some of these results are doubtful; see the notes after them.", "values": {"static_permittivity": 18.8, "electronic_permittivity": 5.38, "ionic_permittivity": 13.4, "refractive_index": 2.32, "principal_refractive_indices": [2.177, 2.386, 2.386], "birefringence": 0.209, "reflectance_below_the_gap": 0.158, "electronic_polarisability_Å3_per_formula_unit": 11.5, "static_permittivity_tensor": [[20.4, 0, 0], [0, 20.4, 0], [0, 0, 15.7]], "electronic_permittivity_tensor": [[5.69, 0, 0], [0, 5.69, 0], [0, 0, 4.74]], "born_charges_e": [{"site": "Li", "mean": 1.36, "tensor": [[1.22, 0, 0], [0, 1.22, 0], [0, 0, 1.65]]}, {"site": "Dy", "mean": 3.61, "tensor": [[4.21, 0, 0], [0, 4.21, 0], [0, 0, 2.39]]}, {"site": "S", "mean": -2.49, "tensor": [[-2.72, 0, 0], [0, -2.72, 0], [0, 0, -2.02]]}], "infrared_active_frequencies_cm-1": [138, 181, 191, 289], "permittivity_that_each_adds": [0.4, 9.4, 3.56, 0.1], "other_optical_frequencies_cm-1": [220, 288], "highest_polar_longitudinal_frequency_cm-1": 359}, "structure": {"cell": {"a": 3.903, "c": 18.51}, "sites": [["Li", "3a", 0, 0, 0], ["Dy", "3b", 0, 0, 0.5], ["S", "6c", 0, 0, 0.2498]], "relaxed_in": "r²SCAN", "starting_structure": "a calculated one from the Materials Project"}, "ground_state": {"method": "r²SCAN", "program": "our DFT code", "energy_above_hull_meV_per_atom": 0, "magnetic_order_without_4f_moments": "none"}, "notes_on_the_results": {"notes": ["The k-mesh may be coarse for the vibrations. It wasn't refined further, since a small error in their forces would change the static permittivity by under 4%.", "Of the 13.4 that the ions add to the mean permittivity, 9.40 comes from the vibration at 181 cm⁻¹ (kinetic energy 66% S, 19% Dy and 15% Li) and 3.56 from that at 191 cm⁻¹ (54% S, 34% Li and 12% Dy). The lowest vibration that adds 0.1 or more is at 138 cm⁻¹ (82% Li and 12% Dy), and adds 0.40. The polar vibrations' mean frequency, weighted by what each adds and taken over inverse squares, is 182 cm⁻¹.", "The lowest optical vibration's kinetic energy is 82% Li and 12% Dy, and the highest one's 63% Li, 19% Dy and 18% S.", "The structure's symmetry forbids piezoelectricity.", "The remaining notes are on the crystal's structure and ground state.", "Only estimates put some other structures of this formula higher, so one may still be lower. They rest partly on a stored DFT result in VASP's r²SCAN, shifted by a fit to the scale of our DFT code's r²SCAN, and partly on a structure that a learned potential relaxed, and DFT didn't."]}, "run_times": {"this_property": ["Our DFT code, r²SCAN DFPT Γ-point phonons, permittivity and Born charges with their ground state (4 atoms, 108 k-points, 864-point k-mesh for the field's response in a reduced basis, 1,176-point k-mesh for the sum of the electric susceptibility): 2.1 min on 4 vCPUs (AMD EPYC)."]}}